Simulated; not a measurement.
{"formula": "Bi3CuO6", "space_group": "P2/m", "property": "electric field gradients and quadrupole couplings", "method": {"name": "r²SCAN", "program": "dft", "known_error": "In our tests on 74 crystals, 83 quadrupole couplings of various elements lay typically 10% from the measured ones, and within 25% four times in five, though small ones can be far off."}, "notes": ["The gradients are for atoms at rest. Vzz is the tensor's principal value of largest size. A coupling is the size of eQVzz/h, for the isotope's tabulated quadrupole moment Q (Stone, IAEA, INDC(NDS)-0833, 2021, and for Bi arXiv:2503.19488). A site's number counts its element's sites in the structure's order. The gradients are calculated with harder PAW data than usual, which can change the gradients at elements other than Bi by about a tenth.", "Spin–orbit coupling is left out, which can move the gradients at and beside Bi. In our tests it moved some heavy elements' by next to nothing, and Bi's in Bi₂Se₃ by over half.", "The remaining notes are on the crystal's structure and ground state.", "r²SCAN binds monovalent Cu in oxides too weakly against divalent Cu and the metal, by about 0.1 eV for each Cu atom in our test against measurement. So it makes Cu₂O unstable against CuO and Cu, though the real one is stable.", "The ground state's two gaps alone don't show whether spin–orbit coupling has inverted the bands.", "r²SCAN puts Cu's and Ag's filled d levels too high, so such a compound's gap is typically 0.8 to 1.5 eV too narrow, and can close."], "caution": "Some of these results are doubtful; see the notes after them.", "structure": {"cell": {"a": 3.979, "b": 5.561, "c": 6.758, "beta": 102.42}, "sites": [["Bi", "1a", 0, 0, 0], ["Bi", "2n", 0.3716, 0.5, 0.7267], ["Cu", "1c", 0, 0, 0.5], ["O", "2j", 0.5, 0.2643, 0], ["O", "4o", 0.0799, 0.233, 0.3221]], "relaxed_in": "r²SCAN", "starting_structure": "a calculated one, made by putting other elements into a structure from the Materials Project or the Crystallography Open Database and relaxing it with the learned potential PET-OMat"}, "values": {"sites": {"Bi1": {"Vzz_1e21_V_per_m2": -8.15, "asymmetry": 0.82, "Vzz_axis": "along c", "isotope": "209Bi", "quadrupole_coupling_size_MHz": 83.1, "highest_NQR_line_MHz": 13.1}, "Bi2": {"Vzz_1e21_V_per_m2": -23.0, "asymmetry": 0.16, "Vzz_axis": "at 43° to its shortest bond (to O)", "isotope": "209Bi", "quadrupole_coupling_size_MHz": 235, "highest_NQR_line_MHz": 39.1}, "Cu": {"Vzz_1e21_V_per_m2": -10.3, "asymmetry": 0.02, "isotope": "63Cu", "quadrupole_coupling_size_MHz": 55.1, "highest_NQR_line_MHz": 27.5}, "O1": {"Vzz_1e21_V_per_m2": 2.43, "asymmetry": 0.13, "isotope": "17O", "quadrupole_coupling_size_MHz": 1.5, "highest_NQR_line_MHz": 0.449}, "O2": {"Vzz_1e21_V_per_m2": 9.28, "asymmetry": 0.52, "isotope": "17O", "quadrupole_coupling_size_MHz": 5.74, "highest_NQR_line_MHz": 1.64}}}, "ground_state": {"method": "r²SCAN", "program": "dft", "energy_above_hull_meV_per_atom": 56, "magnetic_order": "none"}, "notes_on_the_results": {"notes": ["By Löwdin's projections, Bi1's p orbital along the axis of Vzz holds 0.53 electrons, and the two across it 0.51 each on average; Bi2's p orbital along the axis of Vzz holds 0.62 electrons, and the two across it 0.54 each on average. These counts move charge from anions to cations, so they compare only between sites with like neighbours, and to about 0.03 electron. So small an imbalance says little about the gradient.", "Where the asymmetry is near 1, Vzz's sign and axis say little.", "The remaining notes are on the crystal's structure and ground state.", "The crystal's relaxation began in space group P-1 with 10 atoms in the primitive cell, and ended within 0.03 Å of the higher symmetry of space group P2/m."]}, "run_times": {"this_property": ["r²SCAN single point with electric field gradients (10 atoms, 288 k-points, 800 eV cutoff): 35 s on 4 vCPUs (AMD EPYC).", "r²SCAN single point (10 atoms, 288 k-points): 16 s on 4 vCPUs (AMD EPYC).", "Together these used 3.4 vCPU-minutes."]}}